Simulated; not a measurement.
{"formula": "ZrTiCoIr", "space_group": "F-43m", "property": "Bader charges", "method": {"name": "r²SCAN, with Bader's analysis of the density", "program": "our DFT code", "known_error": "In our tests on over 100 crystals, our DFT code's and VASP's mean charges of an element differed by 0.01 e in the median, and by about 0.3 e at most, in perchlorates, where our DFT code's match a calculation with all the electrons."}, "notes": ["A Bader charge is not an oxidation state: in a salt it's usually smaller, and in an alloy it also counts how the atoms share the space.", "Our own script averages the atoms' charges, and gives any maximum of the density on a bond between two like atoms of a non-metal or metalloid to those atoms.", "Electrons between the atoms, as in an electride, count as an atom's unless the density has a maximum there.", "The values leave out spin–orbit coupling.", "The remaining notes are on the crystal's structure and ground state.", "r²SCAN puts the magnetic metals Cr, Fe and Co too low in energy beside many of their compounds, so one that has been made can seem unstable, most of all where that element is among its competing phases.", "r²SCAN can give a metal moments that are too large, or that the real one lacks, and can choose the wrong order."], "values": {"mean_charges_e": {"Zr": 1.61, "Ti": 1.43, "Co": -0.66, "Ir": -2.37}, "mean_basin_volumes_Å3": {"Zr": 12.6, "Ti": 10.1, "Co": 15.5, "Ir": 25.2}}, "structure": {"cell": {"a": 6.329}, "sites": [["Zr", "4a", 0, 0, 0], ["Ti", "4b", 0.5, 0.5, 0.5], ["Co", "4c", 0.25, 0.25, 0.25], ["Ir", "4d", 0.75, 0.75, 0.75]], "relaxed_in": "r²SCAN", "starting_structure": "a calculated one from the Alexandria database"}, "ground_state": {"method": "r²SCAN", "program": "our DFT code", "energy_above_hull_meV_per_atom": 48, "magnetic_order": "ferromagnetic"}, "run_times": {"this_property": ["Our DFT code, r²SCAN single point with Bader charges (4 atoms, 3,456 k-points, spin-polarised): 44 s on 4 vCPUs (AMD EPYC)."]}}